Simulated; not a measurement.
{"material": "amorphous P₁₅Ge₅Te₄₇S₃₃", "nominal_atomic_percent": {"Ge": 5.0, "P": 15.0, "S": 33.0, "Te": 47.0}, "how_its_cells_were_made": "A learned potential (a NEP) cooled 6 melts of about 100 atoms (starting temperature 1200 K) at 0.7 K/ps, under 0.3 GPa, and another, PET-MAD, annealed them. VASP, in r²SCAN+rVV10 without spin, then relaxed each glass's atoms and volume at 0 K. The melts were cooled under a load, which was chosen to bring six trial glasses near their measured densities. So fast a quench leaves more disorder than a real glass has, and the composition may really crystallise or unmix.", "caution": "Some of these results are doubtful; see the notes after them.", "cell": "Number 4 of 6. One cell's values scatter about the glass's.", "atoms_in_the_cell": {"Ge": 5, "P": 16, "S": 34, "Te": 48}, "structure": {"method": "A learned potential's quench, last relaxed in r²SCAN+rVV10 by our DFT code.", "cubic_cell_side_angstrom": 14.71, "positions_angstrom": {"Ge": [[5.51, 8.1, 13.32], [1.52, 0.7, 6.96], [7.17, 3.83, 9.89], [3.34, 10.73, 12.72], [10.78, 5.5, 7.57]], "P": [[0.71, 9.92, 10.71], [7.58, 0.33, 8.99], [13.67, 5.62, 7.03], [1.52, 4.82, 2.61], [7.9, 8.3, 11.55], [0.96, 2.55, 4.71], [11.38, 14.02, 7.42], [9.78, 5.67, 10.88], [4.73, 0.09, 6.69], [1.34, 6.79, 9.3], [1.8, 3.95, 9.91], [11.59, 4.31, 13.31], [0.13, 12.15, 13.0], [4.74, 5.4, 10.48], [8.8, 0.94, 7.12], [2.68, 6.71, 0.19]], "S": [[8.56, 14.04, 10.33], [2.15, 5.12, 8.18], [9.38, 3.79, 9.77], [2.1, 0.77, 4.73], [2.72, 9.22, 11.18], [0.26, 13.79, 7.6], [3.68, 3.51, 10.72], [1.45, 5.1, 14.29], [7.67, 7.7, 13.64], [2.27, 4.22, 4.55], [5.76, 1.73, 5.93], [14.22, 2.66, 3.4], [14.15, 7.19, 8.47], [12.52, 4.2, 8.13], [9.39, 13.59, 6.76], [10.32, 6.96, 9.26], [0.81, 2.29, 9.83], [5.85, 5.18, 8.66], [1.58, 11.03, 14.08], [0.8, 12.02, 10.94], [3.42, 1.03, 8.11], [6.38, 4.8, 11.75], [6.12, 13.78, 8.03], [11.8, 5.4, 11.48], [0.92, 5.5, 10.99], [4.52, 6.19, 13.95], [9.77, 3.54, 13.46], [6.23, 1.81, 9.66], [5.78, 8.42, 11.12], [3.22, 6.09, 2.23], [0.38, 2.61, 6.71], [12.06, 6.69, 6.15], [4.71, 9.89, 14.32], [10.7, 1.36, 7.91]], "Te": [[6.43, 7.89, 4.91], [8.28, 10.44, 0.97], [9.89, 13.84, 13.41], [9.47, 5.12, 3.74], [2.49, 12.17, 7.78], [8.44, 10.74, 11.61], [1.03, 14.56, 13.0], [8.79, 4.4, 6.28], [13.13, 11.57, 1.16], [10.63, 2.18, 1.79], [11.31, 10.7, 7.04], [11.74, 11.31, 4.17], [6.69, 14.53, 0.48], [8.14, 7.81, 7.05], [4.57, 12.74, 11.7], [8.71, 12.46, 2.81], [2.93, 3.16, 13.98], [12.5, 5.42, 0.77], [11.92, 13.59, 11.56], [0.31, 0.5, 0.92], [14.28, 8.93, 2.25], [4.29, 12.1, 3.27], [10.13, 0.89, 4.16], [14.29, 6.29, 3.44], [12.51, 14.41, 5.14], [5.41, 3.34, 2.77], [4.08, 14.09, 14.05], [6.64, 11.9, 4.67], [10.97, 9.39, 0.02], [13.45, 7.69, 14.21], [5.08, 10.66, 7.88], [0.45, 12.94, 2.64], [0.81, 10.09, 8.16], [6.27, 0.79, 3.6], [11.39, 14.32, 0.92], [13.46, 2.67, 13.03], [7.36, 3.9, 0.92], [8.51, 7.74, 2.78], [8.62, 10.5, 7.48], [14.45, 10.54, 4.75], [11.29, 8.53, 3.04], [11.05, 10.01, 11.83], [12.23, 1.5, 10.85], [2.37, 8.6, 5.06], [3.72, 9.43, 2.8], [4.32, 8.17, 7.04], [2.92, 1.78, 1.63], [6.53, 2.16, 13.69]]}}, "density": {"method": "The volume that VASP's r²SCAN+rVV10 gave after the learned potential's quench.", "known_error": "It was about 4% under the measured density in 32 chalcogenide glasses and films.", "g_per_cm3": 4.21}, "thermal_conductivity": {"method": "Calculated by the harmonic theory of Allen and Feldman, in r²SCAN+rVV10 without spin, by our plane-wave PAW DFT code. That relaxed the cell's atoms again at its volume, to 0.003 eV/Å, and found its force constants by perturbation theory, at 300 eV and Γ. They were interpolated to 4×4×4 wavevectors, with the long-ranged forces of the Born charges. A mode's diffusivity sums its couplings to the others by the heat flux, and we gave that sum's delta function a Gaussian's standard deviation of 0.41 meV, which is four spacings of the lower half of the modes. The modes have Bose–Einstein statistics, and the structure is frozen at every temperature. Anharmonicity, the long free paths of sound waves, any electrons' heat and a film's interfaces are left out.", "known_error": "It usually reads low, and it failed its check on changes. For about 35 chalcogenide glasses and films at room temperature, it gave a median of about 0.75 of the measured value, and 0.6 to 1.15 for eight in ten. Most bulk selenides read about 0.7, as did Ge₂Sb₂Te₅, the best-measured film, while one laboratory's films and two Te-rich glasses mostly read high. It followed the changes among bulk Ge–Ga–Se glasses, but among like tellurides it did worse than assuming none. Other temperatures are unchecked, and many such glasses soften or crystallise below 600 K.", "cautions": ["Some of these results are doubtful; see the notes after them."], "at_300_k_w_per_m_k": 0.142, "along_x_y_and_z_at_300_k_w_per_m_k": [0.145, 0.142, 0.14], "by_temperature_w_per_m_k": {"100 K": 0.13, "150 K": 0.137, "200 K": 0.14, "250 K": 0.141, "300 K": 0.142, "400 K": 0.143, "500 K": 0.144, "600 K": 0.144}, "notes_on_the_results": {"cautions": ["In this cell, some interpolated modes away from Γ are imaginary, and are left out."]}}, "dielectric_response": {"method": "Perturbation theory in r²SCAN+rVV10 by our DFT code, on one shifted k-point, with the ions' part from the harmonic modes at Γ. One soft mode can dominate that part in a cell.", "known_error": "These weren't checked against measurements, and defect levels in a quenched cell's gap can inflate them. In 99 chalcogenide cells the electronic constant was a median 6% above that of a method in VASP, and the static one 9%. In this cell, the program warned that the k-points may be too few for this response.", "electronic_dielectric_constant": 10.9, "static_dielectric_constant": 29.6, "mean_born_charges_e": {"Ge": 2.9, "P": 1.96, "S": -1.5, "Te": 0.1}}, "notes_on_the_results": {"caution": ["Some or all of this glass's cells have partly unmixed, into domains about as wide as a cell. So the values can depend on the cell's size, and needn't be a uniform glass's. "]}, "run_times": ["r²SCAN+rVV10 relaxation, perturbation theory with a field and Allen–Feldman sums in our DFT code (103 atoms): 1,007 s on 16 vCPUs (AMD EPYC)."]}